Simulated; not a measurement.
{"formula": "Mn2SiB2", "space_group": "Cmmm", "property": "orbital make-up of the electronic states", "method": {"name": "r²SCAN, with Löwdin's projections of the states", "program": "our DFT code", "known_error": "In our tests on 61 crystals, our DFT code and VASP agreed within 0.05 eV on a centre and 1 point on a share nine times in ten, but another choice of orbitals often changes a share by 10 to 60% of itself, and typically moves a centre by 0.1 eV, or by 0.3 for an early metal's d and 0.7 for a metal's p."}, "notes": ["Our DFT code projects the states on free atoms' orbitals, made orthogonal by Löwdin's method, and our own script averages over energy, so counts and shares are approximate.", "A shell's centre is the mean energy of the middle 80% of its filled states, over all its element's atoms, and its marks are the means around their 10% and 90% points. Its count includes its share of the bonds, so a formally empty shell has one too.", "Energies are from the Fermi level, and states are counted down to −12 eV, or −17 for Si 3p and B 2p. A shell may have gaps between its marks, so its centre is a mean and needn't be a level. Weight in a distant band can pull a mark far out, and the centre too.", "Densities of states are of both spins, and are converged to about 5%, except beside narrow peaks and in dips. Those at the Fermi level are averaged over about 0.1 eV, so beside a steep edge they take in its tail.", "The rest of the states lies in shells that aren't named, such as most elements' outer s, or in no orbital, as between the atoms. Most metals' empty p shells aren't projected on, so their neighbours' counts and shares take in part of that weight.", "The remaining notes are on the crystal's structure and ground state.", "r²SCAN can give a metal moments that are too large, or that the real one lacks, and can choose the wrong order."], "structure": {"cell": {"a": 2.98, "b": 10.294, "c": 2.963}, "sites": [["Mn", "4i", 0, 0.1357, 0], ["Si", "2c", 0.5, 0, 0.5], ["B", "4j", 0, 0.295, 0.5]], "relaxed_in": "r²SCAN", "starting_structure": "a calculated one from the Open Quantum Materials Database"}, "values": {"filled_shells": {"Mn 3d": {"electrons_per_atom": 5.9, "centre_eV": -2.93, "lower_mark_eV": -6.2, "upper_mark_eV": -0.9}, "Si 3p": {"electrons_per_atom": 2.8, "centre_eV": -5.72, "lower_mark_eV": -10.4, "upper_mark_eV": -1.9}, "B 2p": {"electrons_per_atom": 2.7, "centre_eV": -6.18, "lower_mark_eV": -11.0, "upper_mark_eV": -2.2}}, "states_at_the_fermi_level_per_eV_per_atom": 0.17, "mean_states_per_eV_per_atom_in_ranges_from_the_fermi_level": {"−1.5 to 0 eV": 0.45, "−0.3 to 0 eV": 0.18, "0 to 0.3 eV": 0.27, "0 to 1.5 eV": 0.4}, "shares_at_the_fermi_level_percent": {"Mn 3d": 76, "B 2p": 11, "Si 3p": 8, "the rest": 6}, "states_at_the_fermi_level_per_eV_per_atom_of_its_element": {"Mn 3d": 0.32, "Si 3p": 0.066, "B 2p": 0.045}}, "ground_state": {"method": "r²SCAN", "program": "our DFT code", "energy_above_hull_meV_per_atom": 77, "magnetic_order": "antiferromagnetic"}, "notes_on_the_results": {"notes": ["Within 1.5 eV of the Fermi level the density of states, per eV and atom and averaged over about 0.1 eV, is highest (1.07) at the lower end of that range. Within 1.5 eV of the Fermi level it is lowest (0.15) at −0.05 eV."]}, "run_times": {"this_property": ["Our DFT code, r²SCAN single point with density of states (10 atoms, 864 k-points, 5,819-point k-mesh for the density of states, spin-polarised): 53 s on 16 vCPUs (AMD EPYC)."]}}